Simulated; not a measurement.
{"material": "Au(111) on Ti-ended Ti₂AlN(0001) (211 MAX structure)", "family": "metal films on ceramics with which they would react", "design": {"metal": "Au(111)", "substrate": "Ti2AlN(0001):Ti"}, "interface": "Au(111) on Ti-ended Ti₂AlN(0001) (211 MAX structure)", "metal_structure": "fcc", "model": "A clean film on a clean face, at 0 K. It is strained to a common cell with at least six of its atoms to a layer, and never to a smaller one or a multiple of that, even where the two lattices match, so it usually meets the face at many different sites. The work of adhesion is the work to part them, or twice the metal's surface energy if that is less. The contact angle follows from it by the Young–Dupré equation.", "method": "r²SCAN+rVV10 with PAW at 450 eV, in the DFT code. The learned potential PET-MAD searched for the face's reconstruction and the film's placing, and DFT relaxed the lowest that it found, with the ceramic's lower half held and the film's outer layers rigid. There is no dipole correction. Each material's crystal and surface energy, and an insulator's band edges, were calculated once beforehand, and aren't among this design's timed runs.", "check_against_measurements": {"summary": "This method failed its check. On 45 pairs that would react, changes in the work of adhesion were 1.3 J/m² from those of liquid drops, mostly read at second hand, where 0.45 was allowed and predicting none gives 0.94. Under half of the large changes had the right sign. The drops' works were divided by 0.78, for temperature. A real drop lies on the products of its reaction, while this film lies on the unreacted crystal. The angle was not scored, and the height and any barrier are unchecked.", "properties": {}}, "warnings": ["This face's ending names its highest atoms, or an ionic crystal's highest cation, which needn't make up its whole outer plane."], "caution": "Some of these results are doubtful; see the notes after them.", "work_of_adhesion_J_per_m2": 2.45, "work_to_part_J_per_m2": 4.64, "work_to_part_before_sides_relax_J_per_m2": 4.88, "work_to_part_by_PET_MAD_J_per_m2": 4.13, "given_back_as_sides_relax_J_per_m2": {"film": 0.24, "ceramic": 0.0}, "contact_angle_degrees": 0, "metal_surface_energy_J_per_m2": 1.22, "ceramic_surface_energy_mean_of_both_faces_J_per_m2": 2.55, "first_layer_above_highest_ceramic_atom_angstrom": 2.15, "first_layer_to_nearest_ceramic_atom": {"Au–Al": {"least_angstrom": 6.86, "mean_angstrom": 6.92, "film_atoms": 7, "film_atoms_near_the_least": 7, "near_means_within_angstrom": 0.35}, "Au–Ti": {"least_angstrom": 2.7, "mean_angstrom": 2.74, "film_atoms": 7, "film_atoms_near_the_least": 7, "near_means_within_angstrom": 0.35}, "Au–N": {"least_angstrom": 3.65, "mean_angstrom": 3.7, "film_atoms": 7, "film_atoms_near_the_least": 7, "near_means_within_angstrom": 0.35}}, "in_the_top_angstrom_of_a_cell_of_the_bare_face": "1 Ti", "area_angstrom2": 53.5, "film_principal_strains": [0.0247, 0.0247], "angle_as_laid_between_film_shortest_in_plane_bond_and_face_shortest_repeat_degrees": 21.8, "k_mesh": [4, 4, 1], "crystals": ["Ti₂AlN is indexed in P63/mmc, with a = 2.971 Å, c = 13.601 Å, as DFT relaxed it. It started from the Materials Project's entry mp-4978, which PET-MAD relaxed first."], "structure_relaxed_by_PET_MAD": {"cell_angstrom": [[-5.942, -5.146, 0.0], [1.485, -7.719, 0.0], [0.0, 0.0, 31.795]], "elements": ["Al", "Al", "Al", "Al", "Al", "Al", "Al", "Ti", "Ti", "Ti", "Ti", "Ti", "Ti", "Ti", "N", "N", "N", "N", "N", "N", "N", "Ti", "Ti", "Ti", "Ti", "Ti", "Ti", "Ti", "Al", "Al", "Al", "Al", "Al", "Al", "Al", "Ti", "Ti", "Ti", "Ti", "Ti", "Ti", "Ti", "N", "N", "N", "N", "N", "N", "N", "Ti", "Ti", "Ti", "Ti", "Ti", "Ti", "Ti", "Au", "Au", "Au", "Au", "Au", "Au", "Au", "Au", "Au", "Au", "Au", "Au", "Au", "Au", "Au", "Au", "Au", "Au", "Au", "Au", "Au", "Au", "Au", "Au", "Au", "Au", "Au", "Au"], "positions_angstrom": [[-2.971, -8.576, 5.5], [-4.456, -6.004, 5.5], [-1.485, -6.004, 5.5], [-2.971, -3.431, 5.5], [0.0, -3.431, 5.5], [0.0, -8.576, 5.5], [-4.456, -11.149, 5.5], [-1.485, -9.434, 7.725], [-2.971, -6.861, 7.725], [0.0, -6.861, 7.725], [-1.485, -4.288, 7.725], [-4.456, -9.434, 7.725], [0.0, -1.715, 7.725], [-4.456, -4.288, 7.725], [-2.971, -10.292, 8.906], [-4.456, -7.719, 8.906], [-1.485, -7.719, 8.906], [-2.971, -5.146, 8.906], [0.0, -5.146, 8.906], [-1.485, -2.573, 8.906], [0.0, -0.0, 8.906], [-2.971, -8.576, 10.068], [-4.456, -6.003, 10.068], [-1.485, -6.003, 10.068], [-2.971, -3.43, 10.068], [0.0, -3.43, 10.068], [0.0, -8.576, 10.068], [-4.456, -11.149, 10.068], [-1.485, -9.433, 12.299], [-2.97, -6.859, 12.299], [0.001, -6.86, 12.299], [-1.486, -4.286, 12.299], [-4.456, -9.433, 12.299], [0.0, -1.713, 12.299], [-4.456, -4.286, 12.299], [-2.97, -8.578, 14.544], [-4.455, -6.004, 14.544], [-1.484, -6.005, 14.543], [-2.97, -3.433, 14.546], [-0.0, -3.432, 14.544], [0.001, -8.578, 14.543], [-4.455, -11.152, 14.544], [-2.97, -10.292, 15.696], [-4.457, -7.72, 15.694], [-1.486, -7.723, 15.694], [-2.973, -5.146, 15.695], [-0.004, -5.146, 15.695], [-1.484, -2.576, 15.696], [0.001, 0.002, 15.695], [-1.48, -9.44, 16.858], [-2.968, -6.86, 16.852], [-0.005, -6.865, 16.849], [-1.496, -4.292, 16.862], [-4.46, -9.44, 16.848], [-0.003, -1.71, 16.85], [-4.456, -4.286, 16.863], [-5.945, -8.553, 18.976], [-7.421, -11.148, 19.036], [-5.925, -13.712, 19.038], [-7.439, -16.288, 19.069], [-10.364, -11.158, 19.004], [-2.978, -8.596, 18.978], [-4.48, -11.15, 19.017], [-5.366, -6.129, 21.572], [-5.747, -9.128, 21.606], [-6.147, -12.016, 21.473], [-6.55, -14.975, 21.526], [-8.56, -10.191, 21.5], [-8.913, -13.069, 21.598], [-3.366, -10.845, 21.538], [-4.262, -4.779, 23.928], [-4.686, -7.72, 23.928], [-5.111, -10.66, 23.928], [-5.535, -13.6, 23.928], [-7.445, -8.822, 23.928], [-7.87, -11.763, 23.928], [-8.294, -14.703, 23.928], [-6.384, -7.474, 26.295], [-6.809, -10.415, 26.295], [-7.233, -13.355, 26.295], [-7.657, -16.296, 26.295], [-9.567, -11.518, 26.295], [-4.05, -9.312, 26.295], [-4.474, -12.253, 26.295]]}, "structure_relaxed_by_DFT": {"cell_angstrom": [[-5.942, -5.146, 0.0], [1.485, -7.719, 0.0], [0.0, 0.0, 31.795]], "elements": ["Al", "Al", "Al", "Al", "Al", "Al", "Al", "Ti", "Ti", "Ti", "Ti", "Ti", "Ti", "Ti", "N", "N", "N", "N", "N", "N", "N", "Ti", "Ti", "Ti", "Ti", "Ti", "Ti", "Ti", "Al", "Al", "Al", "Al", "Al", "Al", "Al", "Ti", "Ti", "Ti", "Ti", "Ti", "Ti", "Ti", "N", "N", "N", "N", "N", "N", "N", "Ti", "Ti", "Ti", "Ti", "Ti", "Ti", "Ti", "Au", "Au", "Au", "Au", "Au", "Au", "Au", "Au", "Au", "Au", "Au", "Au", "Au", "Au", "Au", "Au", "Au", "Au", "Au", "Au", "Au", "Au", "Au", "Au", "Au", "Au", "Au", "Au"], "positions_angstrom": [[-2.971, -8.576, 5.5], [-4.456, -6.004, 5.5], [-1.485, -6.004, 5.5], [-2.971, -3.431, 5.5], [0.0, -3.431, 5.5], [0.0, -8.576, 5.5], [-4.456, -11.149, 5.5], [-1.485, -9.434, 7.725], [-2.971, -6.861, 7.725], [0.0, -6.861, 7.725], [-1.485, -4.288, 7.725], [-4.456, -9.434, 7.725], [0.0, -1.715, 7.725], [-4.456, -4.288, 7.725], [-2.971, -10.292, 8.906], [-4.456, -7.719, 8.906], [-1.485, -7.719, 8.906], [-2.971, -5.146, 8.906], [0.0, -5.146, 8.906], [-1.485, -2.573, 8.906], [0.0, -0.0, 8.906], [-2.971, -8.576, 10.068], [-4.456, -6.003, 10.068], [-1.485, -6.003, 10.068], [-2.971, -3.43, 10.068], [0.0, -3.43, 10.068], [0.0, -8.576, 10.068], [-4.456, -11.149, 10.068], [-1.484, -9.432, 12.297], [-2.97, -6.858, 12.297], [0.001, -6.857, 12.297], [-1.486, -4.285, 12.298], [-4.456, -9.431, 12.297], [0.001, -1.712, 12.297], [-4.455, -4.284, 12.298], [-2.967, -8.572, 14.535], [-4.454, -5.995, 14.535], [-1.484, -5.997, 14.533], [-2.969, -3.425, 14.535], [-0.0, -3.426, 14.535], [0.003, -8.571, 14.533], [-4.454, -11.144, 14.534], [-2.967, -10.284, 15.712], [-4.455, -7.713, 15.707], [-1.483, -7.717, 15.708], [-2.972, -5.139, 15.712], [-0.004, -5.14, 15.71], [-1.48, -2.569, 15.711], [0.003, 0.012, 15.71], [-1.473, -9.433, 16.85], [-2.966, -6.857, 16.841], [-0.002, -6.857, 16.84], [-1.493, -4.285, 16.854], [-4.458, -9.432, 16.839], [0.005, -1.7, 16.84], [-4.454, -4.276, 16.856], [-5.961, -8.533, 18.95], [-7.434, -11.146, 19.025], [-5.922, -13.707, 19.042], [-7.453, -16.282, 19.061], [-10.35, -11.144, 18.992], [-2.98, -8.609, 18.956], [-4.504, -11.145, 19.01], [-5.407, -6.127, 21.523], [-5.738, -9.146, 21.561], [-6.162, -12.014, 21.436], [-6.56, -14.992, 21.473], [-8.583, -10.19, 21.442], [-8.944, -13.04, 21.556], [-3.35, -10.82, 21.486], [-4.251, -4.784, 23.794], [-4.676, -7.725, 23.794], [-5.1, -10.665, 23.794], [-5.524, -13.606, 23.794], [-7.434, -8.828, 23.794], [-7.859, -11.768, 23.794], [-8.283, -14.708, 23.794], [-6.373, -7.48, 26.161], [-6.798, -10.42, 26.161], [-7.222, -13.361, 26.161], [-7.646, -16.301, 26.161], [-9.556, -11.523, 26.161], [-4.039, -9.318, 26.161], [-4.463, -12.258, 26.161]]}, "work_of_adhesion_is_capped": "The calculated work to part is larger than the metal's own work of cohesion, so the work of adhesion is the latter. The work to part is the interface's, and a margin of under about 0.1 J/m² doesn't settle which would break first.", "notes_on_the_results": {"known_limit": "The work to part is the strained film's, while the metal's surface energy is the unstrained one. The contact angle, the cap on the work of adhesion and any interface energy therefore mix the two, and may be biased where the strain changes the film's area by over 5%, as it does in this cell. The size of that bias wasn't calculated. ", "warnings": ["The first layer's atoms have moved sideways against one another by 1.0 Å in rms, so that layer has turned or rearranged under the rest of the film, and the results are for that structure. In PET-MAD this placing takes 4.13 J/m² to part, against a median of 4.13 for all 16.", "Relaxed from where they part, the two sides would give 4.86 J/m². The work to part is less, since a side lies lower when it's relaxed as it was first made.", "By PET-MAD's energies of known phases, these two would react, by 0.13 eV an atom. This is their contact before any new phase has grown."]}, "run_times": ["search of a film's placings with PET-MAD (84 atoms): 48 s on 16 vCPUs (Intel Xeon).", "r²SCAN+rVV10 relaxation of a slab, 5 runs (28 to 84 atoms): 29 to 151 s each on 16 vCPUs (AMD EPYC)."]}